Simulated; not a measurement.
{"property": "binding of a point defect to a dislocation", "host": "ZnS", "host_structure": "zinc-blende", "dislocation": "30° Shockley partial", "burgers_vector": "1/6⟨112⟩, 2.20 Å long", "line": "⟨110⟩", "glide_plane": "{111}", "core": "Zn core", "form": "glide set, unreconstructed", "defect": "Cl in place of S", "series": ["Substitutes for S, and its vacancy, at the 30° Shockley partial (Zn core) in ZnS, by defect", "Cl in place of S at the dislocations of ZnS, by dislocation"], "definition": "The defect's energy in the perfect crystal less that at its best place found at the core, each over the same cell without it, so that a positive value means attraction. The defect is defined by the atoms added and removed, and may take any shape. The main value has the Fermi level at the middle of each method's own gap, and on each side the charge that HSE06 makes stable there, among those found. The cores' own bands keep their filling.", "cell": "A periodic cell of 576 atoms, 15.2 Å long along the line, has two straight dislocations of opposite sign, joined by a ribbon of intrinsic stacking fault. Each lies 18 Å from the nearest other, and the cell was strained to cancel its mean stress, except along the line. The two cores are chemically unlike, and can carry opposite charges, which shifts each one's electrostatic potential. One dislocation takes the defect.", "method": "Plane-wave PAW DFT in our DFT code, at 0 K, with no vibrations or spin–orbit coupling. Every run has a cutoff of 330 eV (the middle of its fade, and below the program's default for many elements) and Gaussian smearing of 0.01 eV. r²SCAN relaxed the structures, at its own lattice. The values in HSE06 and a dielectric-dependent r²SCAN hybrid (18.4% exact exchange, which is 1/ε∞ in r²SCAN) are single points on those. Each supercell's energy follows our DFT code's search for lower electronic states, magnetic ones included. The reference is a perfect supercell of 576 atoms with the same length along the line. Forces are under 0.02 eV/Å, at the k-point (¼, ¼, ¼). Charged cells have Kumagai and Oba's correction, with r²SCAN's static permittivity (a mean of 8.5), and the two cells are aligned by the potential at the atoms farthest from the cores. A charge counts only where our own test finds its carriers bound to the defect, and not spread through the cell or along a core. A carrier that only a hybrid's own relaxation would trap is missed.", "search": "At the core the learned potential PET-MAD made 57 relaxations, from unlike sites and from random leaps. At each charge of the main search another learned potential relaxed 34 starts. DFT relaxed 31 structures: the lowest of those and some sites picked for their strain or bonding, and at other charges its own lowest and some with a bond opened. The perfect crystal was searched likewise, with 8 in DFT.", "known_errors": "This kind of calculation missed its small check against measurements. In Si, r²SCAN binds neutral O 44% and neutral B 90% more strongly than measured, and neutral Au 53% more weakly, though measurements average over sites. A weaker check of sites, mostly against images of nitride alloys, passed with 9 of 10: in eight cases in GaN, AlN and diamond (four from one experiment) r²SCAN puts the solute on the observed side of the core, as its size alone would, and in GaN it picks the dislocation that gathers more Al, but not the one that gathers more Mg. Binding energies in other hosts, and the charge levels, are unchecked. In 15 repeats, a cell with 1.8 times the atoms changed r²SCAN's binding by 0.025 eV (3%) on average, and by up to 0.08 eV (20%) for a charged dopant in GaAs. In 5, a longer line changed it by 0.016 eV (1%) on average. In 29 random cases, two searches from different seeds, one twice as wide and neither with exchanges of atoms, gave main values within 0.05 eV in 25. For a vacancy and an interstitial in SiC they differed by 0.6 and 0.7 eV (19 and 66%). In 6 cases the energy at some charge differed by over 0.1 eV, so the other charges and the levels are less sure. On 67 bindings in 14 semiconductors, r²SCAN in VASP differed by 0.024 eV (2%) on average, and at most by 0.18 eV (43%), for Cu in InP. That leaves out five in which VASP ended in another spin state, and those in which it gave no value. In 58 tests of r²SCAN, PBEsol and RPBE on small cells, these settings gave forces within 0.5% of those at 600 eV with the default cores.", "doubts": ["A charged defect's binding here includes the electrostatic potential of a charged line, which depends on the distance to the other core, and in a real crystal on its screening.", "Some of these results are doubtful; see the notes after them."], "charge": {"at_the_core": 1, "in_the_perfect_crystal": 1}, "binding_energy_eV": {"r²SCAN": -0.27, "HSE06": -0.29, "dielectric-dependent r²SCAN hybrid": -0.29}, "agreement": "All find repulsion. They span 0.02 eV, or 7% of their mean size.", "by_charge": {"+1": {"r²SCAN at the core": "4 Zn at 2.41–2.73 Å, 0.0 μB", "r²SCAN in the perfect crystal": "4 Zn at 2.56–2.58 Å, 0.0 μB", "binding_eV": {"r²SCAN": -0.27, "HSE06": -0.29}}, "0": {"r²SCAN at the core": "4 Zn at 2.47–2.64 Å, 1.0 μB", "r²SCAN in the perfect crystal": "leaves electrons in a band"}, "−1": {"r²SCAN at the core": "4 Zn at 2.43–2.62 Å, 0.0 μB", "r²SCAN in the perfect crystal": "3 Zn at 2.31–2.67 Å, 0.0 μB, and metastable, as freeing carriers to a band gains 0.26 eV"}, "−2": {"r²SCAN at the core": "4 Zn at 2.46–2.59 Å, 1.0 μB, but not stable while the clean core is neutral, so the core itself may hold these carriers", "r²SCAN in the perfect crystal": "not calculated"}, "−3": {"r²SCAN at the core": "4 Zn at 2.49–2.62 Å, 0.0 μB, but not stable while the clean core is neutral, so the core itself may hold these carriers", "r²SCAN in the perfect crystal": "leaves electrons in a band"}}, "charge_levels": {"about": "Transitions between the charges that count, in eV above the perfect crystal's valence edge, so with no shallow, hydrogen-like ones. HSE06 has only the charges that r²SCAN makes stable in or near its gap, at the core or in the crystal. The core's are given only within the window in which the clean core stays neutral, as judged by the clean array's bands and by opening or forming a bond to trap two carriers, with like trials of one.", "r²SCAN": {"crystal's_gap": 2.71, "in_the_perfect_crystal": "none found", "window": [0.99, 1.88], "at_the_core": {"+1/−1": 1.46}, "binding_eV_with_the_Fermi_level_at_the_window's_ends": [-0.27, 0.57]}, "HSE06": {"crystal's_gap": 3.38, "in_the_perfect_crystal": "none found", "window": [1.05, 2.42], "at_the_core": {"+1/−1": 1.98}, "binding_eV_with_the_Fermi_level_at_the_window's_ends": [-0.29, 0.59]}}, "by_place": {"about": "r²SCAN's binding at each unlike place that it relaxed, with the charge +1 there and in the perfect crystal.", "columns": ["x from the core's middle (Å)", "y", "the clean site's volume (% over the crystal's)", "nearest atoms", "binding (eV)"], "rows": [[-8.8, 8.4, 0.1, "4 Zn at 2.56–2.58 Å", 0.02, "between the dislocations"], [-5.1, -0.9, 0.0, "4 Zn at 2.41–2.73 Å", -0.27], [5.2, -0.9, 0.7, "4 Zn at 2.43–2.68 Å", -0.3], [2.9, -4.0, 0.2, "4 Zn at 2.53–2.68 Å", -0.3], [-0.4, -3.9, 3.9, "4 Zn at 2.45–2.81 Å", -0.36], [3.3, 2.2, 0.2, "4 Zn at 2.50–2.65 Å", -0.37], [-3.2, 2.2, -0.5, "4 Zn at 2.47–2.66 Å", -0.37], [0.0, 2.3, -1.8, "4 Zn at 2.36–2.71 Å", -0.6], [-1.8, -0.9, 2.4, "3 Zn at 2.30–2.72 Å", -0.63]]}, "structures_in_r²SCAN": {"about": "Of the main states. Atoms are given in Å from the guest, with z along the line, and at the core y normal to {111}. The crystal's nearest neighbours are 2.33 Å apart. A Löwdin charge depends on its basis, and suits only a comparison of the two places.", "clean_core": {"period_ang": 3.81, "in_7.62_ang_of_line": {"rings_of_3_4_5_or_7_atoms": {}, "atoms_without_their_four_usual_neighbours": {"Zn bonded to 3 S": 2}}, "shortest_and_longest_bonds_ang": {"Zn–S": [2.24, 2.41]}, "least_and_greatest_bond_angle_deg": [95, 126]}, "at_the_core": {"ang_from_the_core's_middle": 5.2, "side": "away from the extra half-plane (stretched)", "clean_site's_Voronoi_volume_percent_over_the_crystal's": 0.0, "clean_site's_neighbours": {"Zn": 4}, "electron's_potential_energy_at_the_clean_site_over_the_far_atoms'_eV": -0.3, "nearest_atoms": "4 Zn at 2.41–2.73 Å", "ang_off_its_site": 0.03, "host_atoms_that_moved_over_0.3_bonds": 0, "Lowdin_charge_e": -0.64, "moment_added_to_the_cell_muB": 0.0, "charge_correction_eV": 0.09, "atoms": ["Cl 0.00 0.00 0.00", "Zn 2.24 0.89 -0.05", "Zn -1.26 0.88 2.07", "Zn 0.17 -2.61 0.22", "Zn -1.31 0.92 -2.21", "S 1.93 3.14 -0.28", "S -2.05 -3.09 0.16", "S 1.31 -3.09 -1.71", "S 3.26 0.01 1.89", "S 3.26 0.00 -1.93", "S -1.31 3.13 1.69", "S -0.01 -0.01 3.81", "S -3.33 -0.01 1.89", "S -0.02 -0.01 -3.84", "S -3.34 0.00 -1.91", "S 1.33 -3.11 2.15", "S -1.33 3.18 -2.12"]}, "in_the_perfect_crystal": {"nearest_atoms": "4 Zn at 2.56–2.58 Å", "ang_off_its_site": 0.0, "host_atoms_that_moved_over_0.3_bonds": 0, "Lowdin_charge_e": -0.64, "moment_added_to_the_cell_muB": 0.0, "charge_correction_eV": 0.09, "atoms": ["Cl 0.00 0.00 0.00", "Zn -1.21 0.86 2.09", "Zn -1.21 0.86 -2.10", "Zn 0.00 -2.57 0.00", "Zn 2.43 0.86 0.00", "S -3.31 -0.01 1.90", "S 0.01 -0.01 -3.82", "S -1.10 3.13 -1.90", "S -1.10 3.13 1.90", "S 0.01 -0.01 3.82", "S 1.11 -3.11 1.92", "S 1.11 -3.11 -1.92", "S -3.32 -0.01 -1.90", "S 3.31 -0.01 -1.92", "S -2.22 -3.11 0.00", "S 2.20 3.13 0.00", "S 3.31 -0.01 1.92"]}}, "notes_on_the_results": {"doubts": ["The defect is hardly bound or is repelled, so the value is only that of the best place tried, 5 Å from the core's middle, and would tend to zero farther out."]}, "run_times": ["r²SCAN relaxation of the host alone in the dipole's cell, with a search for lower electronic states, in our DFT code (576 atoms): 43 s on one H100.", "a search of a defect's sites and shapes, with the learned potential PET-MAD, 2 runs (576 atoms): 147 to 318 s each on 16 vCPUs (AMD EPYC, Intel Xeon).", "r²SCAN relaxation of the defect in the dipole's cell, with a search for lower electronic states, in our DFT code, 31 runs (576 atoms): 39 to 157 s each on one H100.", "relaxations with a learned potential, and not DFT, 9 runs (576 atoms): 4 to 25 s each on one shared H100.", "r²SCAN relaxation of the host after the guest has left, in the dipole's cell, with a search for lower electronic states, in our DFT code, 6 runs (576 atoms): 47 to 63 s each on one H100.", "HSE06 single point of the defect in the dipole's cell, with a search for lower electronic states, in our DFT code, 4 runs (576 atoms): 89 to 92 s each on one H100.", "HSE06 single point of the host alone in the dipole's cell, with a search for lower electronic states, in our DFT code (576 atoms): 93 s on one H100.", "r²SCAN relaxation of carriers that the clean core traps, in the dipole's cell, with a search for lower electronic states, in our DFT code, 6 runs (576 atoms): 62 to 359 s each on one H100.", "HSE06 single point of carriers that the clean core traps, in the dipole's cell, with a search for lower electronic states, in our DFT code, 3 runs (576 atoms): 88 to 90 s each on one H100.", "dielectric-dependent r²SCAN hybrid single point of the defect in the dipole's cell, with a search for lower electronic states, in our DFT code (576 atoms): 124 s on one H100.", "dielectric-dependent r²SCAN hybrid single point of the host alone in the dipole's cell, with a search for lower electronic states, in our DFT code (576 atoms): 127 s on one H100.", "r²SCAN relaxation of the host alone in the perfect supercell, with a search for lower electronic states, in our DFT code (576 atoms): 36 s on one H100.", "r²SCAN relaxation of the defect in the perfect supercell, with a search for lower electronic states, in our DFT code, 8 runs (576 atoms): 39 to 85 s each on one H100.", "HSE06 single point of the defect in the perfect supercell, with a search for lower electronic states, in our DFT code, 2 runs (576 atoms): 88 to 94 s each on one H100.", "HSE06 single point of the host alone in the perfect supercell, with a search for lower electronic states, in our DFT code (576 atoms): 92 s on one H100.", "dielectric-dependent r²SCAN hybrid single point of the defect in the perfect supercell, with a search for lower electronic states, in our DFT code (576 atoms): 127 s on one H100.", "dielectric-dependent r²SCAN hybrid single point of the host alone in the perfect supercell, with a search for lower electronic states, in our DFT code (576 atoms): 130 s on one H100."]}